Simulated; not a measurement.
{"formula": "Ba2SiP4", "space_group": "Pnma", "property": "effective masses", "method": {"name": "r²SCAN+rVV10 without spin–orbit coupling or phonons, as the bare bands' conductivity masses, averaged over each edge's carriers at 300 K", "program": "The DFT code and BoltzTraP2 26.3.1", "known_error": "In our tests against HSE06 with spin–orbit coupling, r²SCAN's mean masses were 8% off for the electrons of 12 semiconductors and 13% off for the holes of nine, which were mostly too light."}, "notes": ["A carrier's mass is the harmonic mean over directions.", "The distance to the next band is the least at one k-point, among the states within 0.1 eV of the edge.", "Coordinates of k are in the reciprocal axes of the conventional cell.", "The remaining notes are on the crystal's structure and ground state.", "The gap in r²SCAN+rVV10 is typically 20 to 30% too narrow, by our tests."], "caution": "The crystal's structure or ground state is in some doubt; see the notes after the results.", "structure": {"cell": {"a": 12.391, "b": 14.637, "c": 8.006}, "sites": [["Ba", "4c", 0.0627, 0.25, 0.2306], ["Ba", "4c", 0.2363, 0.25, 0.7252], ["Ba", "8d", 0.1513, 0.513, 0.8829], ["Si", "8d", 0.04, 0.616, 0.3861], ["P", "8d", 0.0204, 0.6738, 0.1282], ["P", "8d", 0.1, 0.0168, 0.2836], ["P", "8d", 0.1263, 0.1002, 0.5072], ["P", "8d", 0.1621, 0.6727, 0.5711]], "relaxed_in": "r²SCAN+rVV10", "starting_structure": "a calculated one from the Open Quantum Materials Database"}, "values": {"electron_mass_mₑ": 1.1, "electron_masses_by_direction_mₑ": {"along c": 0.84, "along a": 1.1, "along b": 1.9}, "electron_density_of_states_mass_mₑ": 2.0, "effective_density_of_conduction_states_at_300_K_per_cm3": 7.1e+19, "conduction_bottom_at": "zone-boundary point k = (0, 0.5, 0.5)", "distance_to_the_next_conduction_band_eV": 0.0, "hole_mass_mₑ": 1.3, "hole_masses_by_direction_mₑ": {"along b": 0.72, "along a": 1.6, "along c": 4.3}, "hole_density_of_states_mass_mₑ": 2.2, "effective_density_of_valence_states_at_300_K_per_cm3": 8e+19, "valence_top_at": "Γ", "distance_to_the_next_valence_band_eV": 0.0}, "ground_state": {"method": "r²SCAN+rVV10", "program": "dft", "energy_above_hull_meV_per_atom": 11, "magnetic_order": "none"}, "notes_on_the_results": {"notes": ["Two bands meet at the conduction bottom, to within 5 meV.", "The remaining notes are on the crystal's structure and ground state.", "The crystal lies 11 meV per atom above another structure of this formula, one from our own calculations in space group I-42d."]}, "run_times": {"this_property": ["r²SCAN+rVV10 single point with band energies, 7 runs (56 atoms, 12 k-points): from 14 s (bands at 1 k-point) to 3.5 min (bands at 320 k-points) on 16 vCPUs (AMD EPYC), summing to 14 min.", "BoltzTraP2, band interpolation and Boltzmann transport (56 atoms, 18 bands, 467 irreducible k-points): 11 s on 4 vCPUs (AMD EPYC).", "Together these used 3.7 vCPU-hours."]}}